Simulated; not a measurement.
{"formula": "GaAs", "crystal": "GaAs", "space_group": "F-43m", "property": "how much a point defect lowers the lattice thermal conductivity", "of": {"defect": "Ti on Ga's site", "site": "4a (0, 0, 0)", "charge": 1, "unpaired_electrons": 0, "guest's_distance_from_that_site_in_r²SCAN_Å": 0.0, "masses_amu": {"Ti": 47.9, "Ga": 69.7}, "1e20_per_cm3_as_percent_of_the_atoms": 0.23}, "series": ["Defects on Ga's site in GaAs, at a charge of +1, as scatterers of heat", "Ti on Ga's site in GaAs, at each charge, as a scatterer of heat", "Ti on Ga's site in different crystals, at a charge of +1, as a scatterer of heat"], "method": {"programs": "VASP 6.6.1 for the forces, phono3py 4.13 for three-phonon scattering and the Boltzmann equation, FourPhonon 1.3 for four-phonon scattering, and our own scripts for the sum over the three lowest branches, isotope scattering (by Tamura's formula), relaxations, force constants and T-matrix", "steps": ["The defect's spin and starting structure were taken from a separate search of ours in VASP, among several structures. By that search's energies in r²SCAN, set against HSE06's band edges, this is its stable charge for Fermi levels from 0 to 0.56 eV above the valence-band top, in a gap of 1.36 eV.", "It was relaxed in r²SCAN in supercells of 64 and 216 sites, and from r²SCAN's structure in HSE06 and in PBEsol in 64, each at that method's own lattice constants, in a uniform background charge. Since one k-point can distort a defect in the small supercell, r²SCAN relaxed it there with 4 symmetric ones, and the force that one alone then leaves was taken out of the other two methods' relaxations. Its distances and stretching constants are given for the large supercell in r²SCAN, and for the small one in the other two.", "In each of those, force constants were calculated for the guest and its first neighbours, and for any far-moved or spin-bearing atoms and their neighbours, by moves of ±0.02 Å, with symmetry used for equivalent atoms. In r²SCAN's small supercell that was done for the nearest 17 atoms, out to about the second neighbours, and every method takes the outer ones' part from there. HSE06 and PBEsol take the change from the small supercell to the large one from r²SCAN. Further out, to about 11 Å, the change in the force constants comes from the defect's strain and the pure crystal's third-order constants.", "Each phonon's rate of scattering is the T-matrix's, which holds to all orders for one defect in an endless crystal (after Mingo and others, 2010). It's averaged over the defect's orientations, multiplied by the concentration, and added to the phonon's other rates. A rate that is given for a frequency is a weighted mean over the phonons within about 12% of it, each scaled to it as the fourth power (or within about 20% and as the square, for the pure crystal's). So near a sharp resonance it can be far from the rate at that very frequency. Mass and bonds interfere, so their separate parts don't add up to the whole. A resonance here is a frequency at which one scattering channel's phase shift rises through an odd multiple of π/2, where that channel scatters as strongly as it can. It may be sharp or very broad, and is counted only if the shift goes on by at least 0.1π before it falls back. The shifts are found with the crystal's spectrum smoothed over about 0.2% of its highest frequency, so a resonance that needs a sharper feature of that spectrum, such as a flat band's edge, isn't counted. In 200 tests on coarser grids of frequencies and wavevectors, 96% gave the same result within 3%. In the others the lowest resonance moved by up to 60%, or was found on only one grid.", "The pure crystal was relaxed in each method, at 0 K and with no thermal expansion. HSE06's was relaxed in r²SCAN with the hybrid's change in the forces and stress added, as found in a supercell of 64 atoms.", "Its harmonic force constants come from moving each atom by ±0.02 Å, in r²SCAN in a supercell of 216 atoms. HSE06's and PBEsol's are those, plus the method's own difference from r²SCAN in 64 atoms. Each supercell has one k-point, away from Γ, and a cutoff of 420 eV. The host's Ga has its d shell in the PAW core. The dipoles' long-range part has VASP's Born charges in PBEsol, and the electronic permittivity in r²SCAN from our DFT code. It's multiplied by 1.01 in HSE06 and 0.88 in PBEsol, as fitted to their distant force constants.", "Its third- and fourth-order constants were fitted to the forces in small, randomly shaken supercells, in r²SCAN and in PBEsol. HSE06 has no fit of its own. It takes r²SCAN's, with the third order multiplied by 1.03, the ratio of the two methods' cubic forces in one shaken supercell.", "The conductivity is the lattice's alone, with three-phonon, four-phonon and natural isotope scattering, and is a mean over directions unless one is named. Relaxation times were summed over a mesh of 29,791 wavevectors, except in the three lowest branches, which our own script summed over 6,000 distinct ones that crowd towards Γ. There the three- and four-phonon rates are interpolated, with the three-phonon ones near Γ calculated on meshes two and four times as fine. For longer waves than were calculated, both are taken to fall as the square of the frequency. What the full solution of the Boltzmann equation adds to the relaxation times' result was taken from a mesh of 9,261 wavevectors, and the tunnelling between branches was added."], "known_error": "This method missed our pass mark against measurements at 300 K. For 11 impurities that give few free carriers, r²SCAN's added thermal resistivity is typically off by a factor of 1.6, either way, where the mark was 1.5. The worst three are off by 2.5 to 3, and the conductivity itself typically by 22%. Of 21 pairs of their samples that differ clearly, 15 are in the right order. A twelfth impurity gave no result. It's much worse for dopants that give free carriers. For five in Si, 3C-SiC and GaN, the measured added resistivity is typically four times r²SCAN's, and can be far more, probably because the carriers' own scattering is left out. So these values aren't those of a crystal with that many free carriers. The change in the force constants is cut off beyond the nearest atoms, in every method alike. Against r²SCAN's own forces for a frozen sound wave, on ten dopants, that put the bonds' part of the scattering off by about 10% in the middle of the acoustic band, and by a typical factor of 1.5 (2.7 at worst) at the lowest frequencies tested, either way. Against published calculations of 12 defects, r²SCAN's added resistivity is within 40% for nine. For three shallow dopants it's about two to four times smaller than theirs, which we haven't explained."}, "results": {"r²SCAN": {"mean_conductivity_at_300_K_without_free_carriers_W_per_m_K": {"pure": 43.2, "1e17 per cm³": 43.1, "1e18 per cm³": 42.9, "1e19 per cm³": 40.5, "1e20 per cm³": 28.6, "1e21 per cm³": 12.7}, "defects_per_cm3_that_lower_it_by": {"a tenth": 1.7e+19, "half": 2.5e+20}, "with_1e20_defects_per_cm3": {"fall_at_300_K_percent": 34, "added_thermal_resistivity_at_300_K_m_K_per_kW": 12, "conductivity_at_300_K_with_part_of_the_scattering_W_per_m_K": {"the change of mass alone": 41.3, "the change of the bonds alone": 28.7}, "other_conductivities_W_per_m_K": {"at 200 K": {"pure": 70.5, "with_defects": 40.2}, "at 400 K": {"pure": 30.7, "with_defects": 22.3}, "at 600 K": {"pure": 19.0, "with_defects": 15.3}, "with boundaries that limit free paths to 20 nm, at 300 K": {"pure": 7.19, "with_defects": 5.86}, "with boundaries that limit free paths to 100 nm, at 300 K": {"pure": 16.6, "with_defects": 11.7}, "with boundaries that limit free paths to 1000 nm, at 300 K": {"pure": 31.2, "with_defects": 20.0}}, "below_which_half_of_the_heat_is_carried_by_relaxation_times_at_300_K": {"frequency_THz": {"pure": 1.8}, "free_path_nm": {"pure": 190}}, "mean_scattering_rates_of_phonons_at_300_K_per_ns": {"0.5 THz": {"by_the_defects": 0.052, "by_their_mass_alone": 0.0011, "by_their_bonds_alone": 0.051, "in_the_pure_crystal": 2.2}, "1 THz": {"by_the_defects": 1.1, "by_their_mass_alone": 0.02, "by_their_bonds_alone": 1.0, "in_the_pure_crystal": 4.8}, "1.5 THz": {"by_the_defects": 8.0, "by_their_mass_alone": 0.15, "by_their_bonds_alone": 7.9, "in_the_pure_crystal": 9.0}, "2 THz": {"by_the_defects": 35, "by_their_mass_alone": 1.0, "by_their_bonds_alone": 37, "in_the_pure_crystal": 30}, "3 THz": {"by_the_defects": 38, "by_their_mass_alone": 5.4, "by_their_bonds_alone": 36, "in_the_pure_crystal": 49}, "4 THz": {"by_the_defects": 4.7, "by_their_mass_alone": 0.88, "by_their_bonds_alone": 6.1, "in_the_pure_crystal": 85}}}, "lowest_resonance": "none up to 4.7 THz, below which over 90% of the pure crystal's heat is carried", "the_guest's_neighbours": [{"to": "4 As", "distance_Å": 2.48, "stretching_constant_eV_per_Å2": 7.4}], "Ga's_neighbours_in_the_pure_crystal": [{"to": "4 As", "distance_Å": 2.46, "stretching_constant_eV_per_Å2": 5.9}], "principal_stiffnesses_against_moving_that_atom_alone_eV_per_Å2": {"Ti": [12.3, 12.3, 12.3], "Ga in the pure crystal": [9.6, 9.6, 9.6]}}, "HSE06": {"mean_conductivity_at_300_K_without_free_carriers_W_per_m_K": {"pure": 46.9, "1e17 per cm³": 46.9, "1e18 per cm³": 46.6, "1e19 per cm³": 43.7, "1e20 per cm³": 30.1, "1e21 per cm³": 13.1}, "defects_per_cm3_that_lower_it_by": {"a tenth": 1.5e+19, "half": 2.2e+20}, "with_1e20_defects_per_cm3": {"fall_at_300_K_percent": 36, "added_thermal_resistivity_at_300_K_m_K_per_kW": 12, "conductivity_at_300_K_with_part_of_the_scattering_W_per_m_K": {"the change of mass alone": 44.8, "the change of the bonds alone": 30.0}, "other_conductivities_W_per_m_K": {"at 200 K": {"pure": 76.5, "with_defects": 42.2}, "at 400 K": {"pure": 33.4, "with_defects": 23.6}, "at 600 K": {"pure": 20.8, "with_defects": 16.3}, "with boundaries that limit free paths to 20 nm, at 300 K": {"pure": 7.42, "with_defects": 5.97}, "with boundaries that limit free paths to 100 nm, at 300 K": {"pure": 17.3, "with_defects": 12.0}, "with boundaries that limit free paths to 1000 nm, at 300 K": {"pure": 33.3, "with_defects": 20.7}}, "below_which_half_of_the_heat_is_carried_by_relaxation_times_at_300_K": {"frequency_THz": {"pure": 1.8}, "free_path_nm": {"pure": 220}}, "mean_scattering_rates_of_phonons_at_300_K_per_ns": {"0.5 THz": {"by_the_defects": 0.053, "by_their_mass_alone": 0.001, "by_their_bonds_alone": 0.052, "in_the_pure_crystal": 1.9}, "1 THz": {"by_the_defects": 1.1, "by_their_mass_alone": 0.019, "by_their_bonds_alone": 1.1, "in_the_pure_crystal": 4.4}, "1.5 THz": {"by_the_defects": 8.1, "by_their_mass_alone": 0.13, "by_their_bonds_alone": 8.1, "in_the_pure_crystal": 7.9}, "2 THz": {"by_the_defects": 37, "by_their_mass_alone": 0.94, "by_their_bonds_alone": 41, "in_the_pure_crystal": 27}, "3 THz": {"by_the_defects": 39, "by_their_mass_alone": 5.6, "by_their_bonds_alone": 38, "in_the_pure_crystal": 50}, "4 THz": {"by_the_defects": 4.9, "by_their_mass_alone": 0.87, "by_their_bonds_alone": 6.2, "in_the_pure_crystal": 70}}}, "lowest_resonance": "none up to 4.8 THz, below which over 90% of the pure crystal's heat is carried", "the_guest's_neighbours": [{"to": "4 As", "distance_Å": 2.47, "stretching_constant_eV_per_Å2": 7.3}], "Ga's_neighbours_in_the_pure_crystal": [{"to": "4 As", "distance_Å": 2.45, "stretching_constant_eV_per_Å2": 6.1}], "principal_stiffnesses_against_moving_that_atom_alone_eV_per_Å2": {"Ti": [12.3, 12.3, 12.3], "Ga in the pure crystal": [10.0, 10.0, 10.0]}}, "PBEsol": {"mean_conductivity_at_300_K_without_free_carriers_W_per_m_K": {"pure": 36.9, "1e17 per cm³": 36.9, "1e18 per cm³": 36.6, "1e19 per cm³": 33.8, "1e20 per cm³": 22.9, "1e21 per cm³": 10.7}, "defects_per_cm3_that_lower_it_by": {"a tenth": 1.2e+19, "half": 2.1e+20}, "with_1e20_defects_per_cm3": {"fall_at_300_K_percent": 38, "added_thermal_resistivity_at_300_K_m_K_per_kW": 17, "conductivity_at_300_K_with_part_of_the_scattering_W_per_m_K": {"the change of mass alone": 35.7, "the change of the bonds alone": 22.8}, "other_conductivities_W_per_m_K": {"at 200 K": {"pure": 61.0, "with_defects": 32.4}, "at 400 K": {"pure": 26.2, "with_defects": 17.9}, "at 600 K": {"pure": 16.1, "with_defects": 12.3}, "with boundaries that limit free paths to 20 nm, at 300 K": {"pure": 6.14, "with_defects": 4.86}, "with boundaries that limit free paths to 100 nm, at 300 K": {"pure": 13.6, "with_defects": 9.19}, "with boundaries that limit free paths to 1000 nm, at 300 K": {"pure": 25.8, "with_defects": 15.3}}, "below_which_half_of_the_heat_is_carried_by_relaxation_times_at_300_K": {"frequency_THz": {"pure": 1.6}, "free_path_nm": {"pure": 250}}, "mean_scattering_rates_of_phonons_at_300_K_per_ns": {"0.5 THz": {"by_the_defects": 0.099, "by_their_mass_alone": 0.0013, "by_their_bonds_alone": 0.097, "in_the_pure_crystal": 1.9}, "1 THz": {"by_the_defects": 2.3, "by_their_mass_alone": 0.026, "by_their_bonds_alone": 2.3, "in_the_pure_crystal": 5.0}, "1.5 THz": {"by_the_defects": 22, "by_their_mass_alone": 0.23, "by_their_bonds_alone": 23, "in_the_pure_crystal": 11}, "2 THz": {"by_the_defects": 57, "by_their_mass_alone": 1.7, "by_their_bonds_alone": 63, "in_the_pure_crystal": 44}, "3 THz": {"by_the_defects": 40, "by_their_mass_alone": 6.4, "by_their_bonds_alone": 41, "in_the_pure_crystal": 70}, "4 THz": {"by_the_defects": 7.9, "by_their_mass_alone": 0.92, "by_their_bonds_alone": 10, "in_the_pure_crystal": 130}}}, "lowest_resonance": "none up to 4.3 THz, below which over 90% of the pure crystal's heat is carried", "the_guest's_neighbours": [{"to": "4 As", "distance_Å": 2.46, "stretching_constant_eV_per_Å2": 7.3}], "Ga's_neighbours_in_the_pure_crystal": [{"to": "4 As", "distance_Å": 2.46, "stretching_constant_eV_per_Å2": 5.9}], "principal_stiffnesses_against_moving_that_atom_alone_eV_per_Å2": {"Ti": [11.9, 11.9, 11.9], "Ga in the pure crystal": [9.3, 9.3, 9.3]}}}, "agreement": "At 300 K, 1e20 of these defects per cm³ lower the mean conductivity by 34% in r²SCAN, 36% in HSE06 and 38% in PBEsol. So the methods roughly agree on the added resistivity, whose largest value is 1.40 times the smallest. Beside that of the Ga that it replaces, the guest's mean stiffness is 28% higher in r²SCAN, 23% higher in HSE06 and 27% higher in PBEsol. In every method the change of the bonds alone scatters more than that of mass. None of them has a resonance in the range that was searched.", "structure": {"host": {"cell_in_Å": {"r²SCAN": {"a": 5.672}, "HSE06": {"a": 5.667}, "PBEsol": {"a": 5.683}}, "sites_in_r²SCAN": [["Ga", "4a", 0.0, 0.0, 0.0], ["As", "4c", 0.25, 0.25, 0.25]], "starting_structure": "a measured one from the Crystallography Open Database"}, "the_guest's_place_in_r²SCAN_as_fractions_of_the_cell": [0.0, 0.0, 0.0], "nearby_atoms_in_r²SCAN_in_Å_from_the_guest_with_x_along_a_and_y_in_the_plane_of_a_and_b": [["Ti", 0.0, 0.0, 0.0], ["As", 1.43, 1.43, 1.43], ["As", -1.43, -1.43, 1.43], ["As", -1.43, 1.43, -1.43], ["As", 1.43, -1.43, -1.43], ["Ga", 2.86, 2.86, -0.02], ["Ga", -2.86, -2.86, -0.02], ["Ga", -2.86, -0.02, -2.86], ["Ga", 0.02, 2.86, -2.86], ["Ga", 2.86, -0.02, 2.86], ["Ga", 0.02, -2.86, 2.86], ["Ga", 2.86, -2.86, 0.02], ["Ga", -0.02, -2.86, -2.86], ["Ga", 2.86, 0.02, -2.86], ["Ga", -2.86, 2.86, 0.02], ["Ga", -2.86, 0.02, 2.86], ["Ga", -0.02, 2.86, 2.86]]}, "notes": {"on all the methods": ["These values are for this defect alone, spread at random, with no clusters or precipitates. The higher concentrations may be far more than the crystal can dissolve.", "A charged defect comes with free carriers or with other defects that balance its charge, and their own scattering is left out, as is any heat that carriers conduct. For a shallow dopant, the free carriers can scatter more than the dopant does.", "The charge's pull on the ions is included only within the supercell. In 16 tests in r²SCAN, carrying it on to 11 Å by Coulomb's law typically raised the added resistivity by about 10% (from −4 to +21%), so it's probably a little low here, unless other charges screen that pull. The rates at the lowest frequencies typically rose by half, and at most nearly threefold, while some others fell. In 56 more tests it moved the lowest resonance by over 10% in about a tenth, and at most by a factor of two.", "Spin–orbit coupling is left out.", "In r²SCAN, the added resistivity at 1e20 per cm³ changes by 0.96% without the finest mesh of wavevectors, by relaxation times, and by 11% if the second neighbours' own force constants come from the strain alone.", "In the small supercell, one k-point leaves a force of up to 0.11 eV/Å in r²SCAN on the structure that was relaxed with several. So the defect feels its periodic images strongly there, and the other methods' differences from r²SCAN are less sure.", "The pure crystal's own force constants and scattering rates were calculated once beforehand, in 113 core-hours, which the runs below leave out.", "VASP prints its BRMIX warning once in a charged cell's first, rough run, since that starts from neutral atoms' density. That one is harmless."], "on r²SCAN": ["Left free, it lost some of the symmetry of r²SCAN's structure in the small supercell, but gained under 1 meV by that. The single k-point lacks that symmetry too and is the likely cause, so it was relaxed again with the symmetry held, and that is the structure used."]}, "run_times": ["r²SCAN relaxation in VASP, 3 runs (64 to 216 atoms): 462 to 1,184 s each on 32 vCPUs (AMD EPYC).", "r²SCAN relaxation in VASP (64 atoms): 85 s on 16 vCPUs (AMD EPYC).", "r²SCAN force constants in VASP (64 atoms): 661 s on 16 vCPUs (AMD EPYC).", "the change in the force constants, and the supercell's stability, 4 runs: 2 s each on 4 vCPUs (AMD EPYC, Intel Xeon).", "r²SCAN force constants in VASP, 2 runs (216 atoms): 1,968 to 2,298 s each on 32 vCPUs (AMD EPYC).", "the T-matrix, and the Boltzmann equation in phono3py, 3 runs: 287 to 430 s each on 16 vCPUs (AMD EPYC, Intel Xeon).", "the scattering's phase shifts, for any resonances, 3 runs: 68 to 87 s each on 16 vCPUs (AMD EPYC, Intel Xeon).", "HSE06 relaxation in VASP (64 atoms): 375 s on 16 vCPUs (AMD EPYC).", "HSE06 force constants in VASP (64 atoms): 1,079 s on 16 vCPUs (AMD EPYC).", "PBEsol relaxation in VASP (64 atoms): 111 s on 16 vCPUs (AMD EPYC).", "PBEsol force constants in VASP (64 atoms): 194 s on 16 vCPUs (Intel Xeon)."]}